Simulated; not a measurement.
{"formula": "MgGeSb2", "space_group": "I-42d", "property": "relaxed structure and formation energy", "method": {"name": "r²SCAN+rVV10", "program": "dft", "known_error": "On compounds with a large volume per atom in our tests, it missed measured formation enthalpies by 0.06 eV per atom and volumes by 1.7% on average. Its competing phases and elements may have used one too. Put on one zero, their energies agreed within 0.13 meV per atom in nine of ten, but about one magnetic run in fifty ended in another state."}, "notes": ["A learned potential took the relaxation's first steps, and DFT finished it. No distortion of lower symmetry was looked for, except any that an order of spins or orbitals brings, so the crystal may be unstable against one.", "The values with spin–orbit coupling rest on a further run, with no atom moved. All the others leave it out.", "The hull is built from a list of measured and predicted phases of these elements, in the same method. Most of those were relaxed by a learned potential and then loosely by DFT, which in a few left the potential's cell as it was.", "The formation energy is relative to hcp Mg, diamond Ge and rhombohedral Sb.", "Our list of phases has no other structure of this formula, so none was compared.", "Without spin–orbit coupling, a narrow gap in r²SCAN+rVV10 of a compound of Sb, Te, Hg or Tl can be too wide as well as too narrow.", "With spin–orbit coupling a gap in r²SCAN+rVV10 is usually too narrow, so it needn't be nearer the real one than the gap without."], "values": {"formation_energy_eV_per_atom": -0.111, "energy_above_hull_meV_per_atom": 94, "cohesive_energy_eV_per_atom": 2.98, "band_gap_eV": 0.75, "gap_is_direct": true, "least_direct_gap_eV": 0.75, "density_g_per_cm3": 4.55, "volume_Å3_per_atom": 31.04, "magnetic_order": "none", "formation_energy_with_spin_orbit_eV_per_atom": -0.112, "band_gap_with_spin_orbit_eV": 0.59, "least_direct_gap_with_spin_orbit_eV": 0.59, "dimensions_of_bonding": 3, "is_polar": false, "nearest_neighbours_Å": {"Ge–Sb": 2.64, "Mg–Sb": 2.81}, "neighbours": {"Mg": "4 Sb at 2.81 Å [tetrahedron, angles 107 to 115°]", "Ge": "4 Sb at 2.64 Å [tetrahedron]", "Sb": "2 Ge at 2.64 Å and 2 Mg at 2.81 Å"}, "lowest_mixture_of_other_formulas": [{"formula": "Mg3Sb2", "space_group": "Ia-3", "share_of_atoms": 0.417, "formation_energy_eV_per_atom": -0.492, "structure_is_from": "the Materials Project"}, {"formula": "Sb", "share_of_atoms": 0.333}, {"formula": "Ge", "share_of_atoms": 0.25}], "energy_above_that_mixture_meV_per_atom": 94}, "structure": {"cell": {"a": 6.41, "c": 12.089}, "sites": [["Mg", "4a", 0, 0, 0], ["Ge", "4b", 0, 0, 0.5], ["Sb", "8d", 0.2717, 0.25, 0.125]], "relaxed_in": "r²SCAN+rVV10", "before_relaxation": {"source": "a calculated one from the Alexandria database", "space_group": "I-42d", "cell": {"a": 6.489, "c": 12.314}, "sites": [["Mg", "4a", 0, 0, 0], ["Ge", "4b", 0, 0, 0.5], ["Sb", "8d", 0.2702, 0.25, 0.125]]}}, "notes_on_the_results": {"notes": ["The Mg₃Sb₂ in the mixture lies 7 meV per atom below its usual form, which is in space group P-3m1 (COD 1539534).", "The relaxed crystal is itself among the listed phases, one built by analogy.", "No moments survive from a start with parallel spins.", "The band gap is direct, at Γ."]}, "run_times": {"relaxation_and_ground_state": ["The learned potential PET-MAD, first guess at the structure, which DFT may not use (8 atoms): 11 s on 4 vCPUs (Intel Xeon).", "r²SCAN+rVV10 single point, 3 runs (8 atoms): from 10 s (36 k-points, spin-polarised) to 11 s (147 k-points) on 4 vCPUs (AMD EPYC), summing to 31 s.", "r²SCAN+rVV10 relaxation (8 atoms, 75 k-points, 5 steps): 13 s on 4 vCPUs (AMD EPYC).", "r²SCAN+rVV10 single point with band energies, 2 runs (8 atoms, 5×5×5 k-mesh): 11 s (bands at 10 k-points) and 21 s (bands at 61 k-points) on 4 vCPUs (AMD EPYC).", "r²SCAN+rVV10+SOC single point with band energies, 2 runs (8 atoms, 75 k-points): 8 s (bands at 8 k-points) and 13 s (with a search for the band edges over many further k-points) on 16 vCPUs (AMD EPYC).", "Together these used 11 vCPU-minutes."]}}